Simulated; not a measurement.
{"formula": "TlSrCl3", "space_group": "Cmcm", "property": "effective masses", "method": {"name": "r²SCAN+rVV10 without spin–orbit coupling or phonons, as the bare bands' conductivity masses, averaged over each edge's carriers at 300 K", "program": "The DFT code and BoltzTraP2 26.3.1", "known_error": "Without spin–orbit coupling, masses in compounds of Tl, Pb, Bi, Po or At can be far off, and in our tests on two lead chalcogenides were about four times the measured ones or more."}, "notes": ["A carrier's mass is the harmonic mean over directions.", "The distance to the next band is the least at one k-point, among the states within 0.1 eV of the edge.", "Spin–orbit coupling on its heavy atoms can change the masses markedly.", "Coordinates of k are in the reciprocal axes of the conventional cell.", "The remaining notes are on the crystal's structure and ground state.", "Without spin–orbit coupling, the gap in r²SCAN+rVV10 of a halide of Tl or Pb is typically about 10% too narrow.", "With spin–orbit coupling a gap in r²SCAN+rVV10 is usually too narrow, so it needn't be nearer the real one than the gap without."], "values": {"electron_mass_mₑ": 0.57, "electron_masses_by_direction_mₑ": {"along b": 0.54, "along a": 0.56, "along c": 0.62}, "electron_density_of_states_mass_mₑ": 0.56, "effective_density_of_conduction_states_at_300_K_per_cm3": 1e+19, "conduction_bottom_at": "zone-boundary point k = (0, 1, 0)", "distance_to_the_next_conduction_band_eV": 0.88, "hole_mass_mₑ": 1.7, "hole_masses_by_direction_mₑ": {"along c": 1.3, "along a": 1.6, "along b": 2.5}, "hole_density_of_states_mass_mₑ": 1.5, "effective_density_of_valence_states_at_300_K_per_cm3": 4.8e+19, "valence_top_at": "Γ", "distance_to_the_next_valence_band_eV": 0.28}, "structure": {"cell": {"a": 4.273, "b": 13.341, "c": 10.609}, "sites": [["Tl", "4c", 0, 0.2522, 0.25], ["Sr", "4a", 0, 0, 0], ["Cl", "4c", 0, 0.9229, 0.25], ["Cl", "8f", 0, 0.3605, 0.5525]], "relaxed_in": "r²SCAN+rVV10", "starting_structure": "a calculated one, made by putting other elements into a structure from the Materials Project or the Crystallography Open Database and relaxing it with the learned potential PET-OMat"}, "ground_state": {"method": "r²SCAN+rVV10", "program": "dft", "energy_above_hull_meV_per_atom": 44, "magnetic_order": "none"}, "run_times": {"this_property": ["r²SCAN+rVV10 single point with band energies, 5 runs (10 atoms, 48 k-points): from 10 s (bands at 146 k-points) to 19 s (bands at 320 k-points) on 16 vCPUs (Intel Xeon), summing to 66 s.", "r²SCAN+rVV10 single point with band energies (10 atoms, 48 k-points, bands at 4 k-points): 9 s on 4 vCPUs (Intel Xeon).", "BoltzTraP2, band interpolation and Boltzmann transport (10 atoms, 4 bands, 385 irreducible k-points): 9 s on 4 vCPUs (AMD EPYC).", "Together these used 19 vCPU-minutes."]}}